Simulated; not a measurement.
{"formula": "Cu6ZnAl5", "space_group": "Immm", "property": "optical response and colour of a metal", "method": {"name": "r²SCAN", "program": "dft", "known_error": "In our tests on 21 metals, its reflectance near 633 nm missed the measured one by 4 percentage points in the median, but by 19 to 28 in copper, TiN and AuAl₂, and in an earlier test by 38 in VN."}, "notes": ["The spectrum is that of independent particles, without local fields or spin–orbit coupling. The free electrons' damping isn't calculated, but taken as 0.1 eV. The transitions between bands are smeared by 0.1 eV, and their lifetimes, which would smooth peaks and dips, are left out.", "A reflectance is a flat surface's at normal incidence, and the colour is that of its mirror reflection in daylight. They and ε are means over polarisations. The film is free-standing and has that mean ε, and the sunlight is AM1.5G. The sphere is far smaller than the wavelength, and a value for a range is a mean over photon energy.", "r²SCAN puts the filled d bands of Cu too high, so any transitions from them begin too low, in a true metal by some tenths of an eV.", "The lowest plasmon is taken as the first energy at which ε₁ rises through zero with an ε₂ under 2, or under 5 if that zero is sharp. The strongest peak of energy loss can lie far higher. Over 8 eV ε₁ often grazes zero, so the plasmon can be many eV wide, and another zero could have counted. Its energy hasn't been tested against measurement."], "structure": {"cell": {"a": 4.128, "b": 6.015, "c": 12.377}, "sites": [["Cu", "4g", 0, 0.2521, 0], ["Cu", "8l", 0, 0.2491, 0.3326], ["Zn", "2b", 0, 0.5, 0.5], ["Al", "2c", 0.5, 0.5, 0], ["Al", "4i", 0, 0, 0.1652], ["Al", "4j", 0.5, 0, 0.3333]], "relaxed_in": "r²SCAN", "starting_structure": "a calculated one from the Alexandria database"}, "values": {"unscreened_plasma_energy_of_free_electrons_eV": 6.73, "least_unscreened_plasma_energy_over_polarisations_eV": 6.53, "polarisation_of_plasmon_and_onset": "none, as they are those of the mean ε", "lowest_plasmon_eV": 16.01, "interband_onset_eV": null, "reflectance_percent": {"450 nm": 74, "550 nm": 71, "633 nm": 70, "650 nm": 70}, "permittivity_at_633_nm": {"ε1": -13, "ε2": 39}, "interband_ε2": {"0.5 eV": 18, "0.75 eV": 31, "1 eV": 30, "1.25 eV": 38, "1.5 eV": 45, "2 eV": 38, "3 eV": 14, "5 eV": 5.4}, "plasmonic_quality_−ε1/ε2_at_633_nm": 0.33, "colour_CIELAB": {"L*": 88, "a*": 0, "b*": -2, "C*": 2}, "sunlight_absorbed_by_an_opaque_piece_percent": 29, "daylight_through_a_10_nm_film_percent": 11, "width_of_hyperbolic_range_eV": 0.0, "absorption_of_a_small_sphere_in_water_um2_per_um3": {"400 to 700 nm": 8.0, "700 to 1350 nm": 3.4}, "mean_interband_ε2_from_800_to_2500_nm": 33}, "ground_state": {"method": "r²SCAN", "program": "dft", "energy_above_hull_meV_per_atom": 43, "magnetic_order": "none"}, "notes_on_the_results": {"notes": ["The free electrons' plasma energy is 6.73 eV (6.5 along a, 7.1 along b and 6.6 along c). The mean ε₁ first rises through zero at 1.19 eV, but with an ε₂ of 38 that is too damped to count as a plasmon. The lowest zero that is sharp, or has little loss, is the plasmon at 16.01 eV.", "Up to 8 eV, the mean ε₂ of the transitions between bands has a local peak of 46 at 1.6 eV. It is already over 1 at 0.3 eV, the lowest energy that is looked at, so no onset is given. A clear window, in which it stays under 1 just above the plasmon, is looked for only where the plasmon lies under 5 eV.", "At 633 nm, depending on the polarisation, it reflects 69% along a, 72% along b and 69% along c, a contrast of 4 points by the unrounded values.", "The absorption of a small sphere of it in water has no strong, clear peak between 0.5 and 5 eV, but rises to 98 μm² per μm³ by 5 eV. The sphere's plasmon needs ε₁ near −3.5 and a small ε₂.", "From 1.31 eV to 1.57 eV, ε₁ is negative for one polarisation and positive for another, and that is the widest of several such stretches. But to count as hyperbolic it has to be larger in size than ε₂ in both, and no such range is 0.05 eV wide. Within that stretch it comes nearest at 1.42 eV, where ε is 3.1 + 42i along a, −4.5 + 53i along b and 3.5 + 43i along c."]}, "run_times": {"this_property": ["r²SCAN single point with independent-particle optics (12 atoms, 432 k-points, 122 bands, k·p interpolation between the k-points): 99 s on 4 vCPUs (AMD EPYC)."]}}